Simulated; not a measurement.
{"formula": "GeSi2Se6", "space_group": "C2/c", "property": "orbital make-up of the electronic states", "method": {"name": "r²SCAN+rVV10, with Löwdin's projections of the states", "program": "our DFT code", "known_error": "In our tests on 61 crystals, our DFT code and VASP agreed within 0.05 eV on a centre and 1 point on a share nine times in ten, but another choice of orbitals often changes a share by 10 to 60% of itself, and typically moves a centre by 0.1 eV, or by 0.3 for an early metal's d and 0.7 for a metal's p."}, "notes": ["Our DFT code projects the states on free atoms' orbitals, made orthogonal by Löwdin's method, and our own script averages over energy, so counts and shares are approximate.", "A shell's centre is the mean energy of the middle 80% of its filled states, over all its element's atoms, and its marks are the means around their 10% and 90% points. Its count includes its share of the bonds, so a formally empty shell has one too.", "Energies are from the valence-band top, and states are counted down to −17 eV. A shell may have gaps between its marks, so its centre is a mean and needn't be a level. Weight in a distant band can pull a mark far out, and the centre too.", "The shares of the highest filled and the lowest empty state are means over any states that are degenerate with them. Those within 0.3 eV can differ, since a flatter band nearby can outweigh that state.", "The rest of the states lies in shells that aren't named, such as most elements' outer s, or in no orbital, as between the atoms.", "These states are calculated without spin–orbit coupling, which would split Se 4p.", "The remaining notes are on the crystal's structure and ground state.", "The gap in r²SCAN+rVV10 is typically 20 to 30% too narrow, by our tests."], "structure": {"cell": {"a": 13.067, "b": 13.271, "c": 6.034, "beta": 116.63}, "sites": [["Ge", "4e", 0, 0.2022, 0.25], ["Si", "8f", 0.2113, 0.4179, 0.3449], ["Se", "8f", 0.1038, 0.0911, 0.5918], ["Se", "8f", 0.1214, 0.2808, 0.1062], ["Se", "8f", 0.1524, 0.4294, 0.646]], "relaxed_in": "r²SCAN+rVV10", "starting_structure": "a calculated one from the Alexandria database"}, "values": {"filled_shells": {"Ge 4s": {"electrons_per_atom": 1.3, "centre_eV": -9.58, "lower_mark_eV": -14.3, "upper_mark_eV": -5.7}, "Ge 4p": {"electrons_per_atom": 2.2, "centre_eV": null, "lower_mark_eV": null, "upper_mark_eV": -2.1}, "Si 3p": {"electrons_per_atom": 2.3, "centre_eV": null, "lower_mark_eV": null, "upper_mark_eV": -2.3}, "Se 4p": {"electrons_per_atom": 4.4, "centre_eV": -2.5, "lower_mark_eV": -6.1, "upper_mark_eV": -0.5}}, "shares_within_0.3_eV_of_the_valence_band_top_percent": {"Se 4p": 95, "Si 3p": 1, "Ge 4p": 1, "the rest": 3}, "shares_within_0.3_eV_of_the_conduction_band_bottom_percent": {"Se 4p": 51, "Ge 4s": 23, "Si 3p": 13, "Ge 4p": 1, "the rest": 12}, "shares_of_the_highest_filled_state_percent": {"Se 4p": 97, "Si 3p": 1, "the rest": 2}, "shares_of_the_lowest_empty_state_percent": {"Se 4p": 46, "Ge 4s": 20, "Si 3p": 16, "Ge 4p": 3, "the rest": 15}}, "ground_state": {"method": "r²SCAN+rVV10", "program": "our DFT code", "energy_above_hull_meV_per_atom": 54, "magnetic_order": "none"}, "notes_on_the_results": {"notes": ["Part of Ge 4p lies far down, among the s bands, which pull its lower mark down to −13.1 eV, and can pull its centre too, which comes out at −5.46 eV, so neither is given as a value.", "Part of Si 3p lies far down, among the s bands, which pull its lower mark down to −13.3 eV, and can pull its centre too, which comes out at −5.97 eV, so neither is given as a value."]}, "run_times": {"this_property": ["Our DFT code, r²SCAN+rVV10 single point with density of states (18 atoms, 45 k-points, 539-point k-mesh for the density of states): 53 s on 16 vCPUs (AMD EPYC)."]}}